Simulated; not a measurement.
{"formula": "ScAlTe3", "space_group": "Ama2", "property": "electric field gradients and quadrupole couplings", "method": {"name": "r²SCAN+rVV10", "program": "dft", "known_error": "In our tests on 74 crystals, 83 quadrupole couplings of various elements lay typically 10% from the measured ones, and within 25% four times in five, though small ones can be far off."}, "notes": ["The gradients are for atoms at rest. Vzz is the tensor's principal value of largest size. A coupling is the size of eQVzz/h, for the isotope's tabulated quadrupole moment Q (Stone, IAEA, INDC(NDS)-0833, 2021). A site's number counts its element's sites in the structure's order.", "Spin–orbit coupling is left out, which can move the gradients at and beside Te. In our tests it moved some heavy elements' by next to nothing, and Bi's in Bi₂Se₃ by over half.", "The remaining notes are on the crystal's structure and ground state.", "Without spin–orbit coupling, a narrow gap in r²SCAN+rVV10 of a compound of Sb, Te, Hg or Tl can be too wide as well as too narrow.", "With spin–orbit coupling a gap in r²SCAN+rVV10 is usually too narrow, so it needn't be nearer the real one than the gap without."], "caution": "Some of these results are doubtful; see the notes after them.", "structure": {"cell": {"a": 4.152, "b": 23.335, "c": 6.892}, "sites": [["Sc", "4b", 0.25, 0.1709, 0], ["Al", "4b", 0.25, 0.3725, 0.0813], ["Te", "4b", 0.25, 0.0732, 0.7312], ["Te", "4b", 0.25, 0.2722, 0.2595], ["Te", "4b", 0.25, 0.3878, 0.7106]], "relaxed_in": "r²SCAN+rVV10", "starting_structure": "a calculated one from the Alexandria database"}, "values": {"sites": {"Sc": {"Vzz_1e21_V_per_m2": -1.06, "asymmetry": 0.82, "isotope": "45Sc", "quadrupole_coupling_size_MHz": 5.62, "highest_NQR_line_MHz": 1.12}, "Al": {"Vzz_1e21_V_per_m2": -0.67, "asymmetry": 0.51, "Vzz_axis": "towards a neighbouring Te", "isotope": "27Al", "quadrupole_coupling_size_MHz": 2.39, "highest_NQR_line_MHz": 0.686}, "Te1": {"Vzz_1e21_V_per_m2": 18.8, "asymmetry": 0.93}, "Te2": {"Vzz_1e21_V_per_m2": 16.1, "asymmetry": 0.59}, "Te3": {"Vzz_1e21_V_per_m2": 24.3, "asymmetry": 0.13}}}, "ground_state": {"method": "r²SCAN+rVV10", "program": "dft", "energy_above_hull_meV_per_atom": 18, "magnetic_order": "none"}, "notes_on_the_results": {"notes": ["By Löwdin's projections, Al's p orbital along the axis of Vzz holds 0.65 electrons, and the two across it 0.61 each on average. These counts move charge from anions to cations, so they compare only between sites with like neighbours, and to about 0.03 electron. In our tests an imbalance of under 0.2 electron followed the gradient poorly.", "Where the asymmetry is near 1, Vzz's sign and axis say little."]}, "run_times": {"this_property": ["r²SCAN+rVV10 single point with electric field gradients (10 atoms, 112 k-points): 28 s on 4 vCPUs (AMD EPYC).", "r²SCAN+rVV10 single point (10 atoms, 112 k-points): 41 s on 4 vCPUs (AMD EPYC).", "Together these used 4.6 vCPU-minutes."]}}